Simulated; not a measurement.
{"what": "the N 1s and Si 2p XPS lines at a defect", "defect": "interstitial H", "place": "0.3 Å into the Si from interface 2, Si(001) under Si₃N₄", "stack": "Si₃N₄ on Si(001)", "series": ["XPS lines: interstitial H in a stack of Si₃N₄ on Si(001), by its depth at interface 2, Si(001) under Si₃N₄"], "model": "The clean cell has 253 atoms and is 11.5 × 11.5 Å in the plane. It repeats 19 Å of Si and 10 Å of amorphous Si₃N₄, with no vacuum. In the plane the Si has r²SCAN's lattice constant (a = 5.444 Å). The film is one small network of about 2.9 g/cm³, which stands in for the glass. 12% of its atoms are H, which its band edges and permittivity leave out. The channel's atoms with one, two and three bonds to N number 1, 6 and 2 at interface 1, and 2, 5 and 3 at interface 2. The cell has one twofold N atom and one fourfold N atom. The cell is one of 48 networks that were annealed by switching bonds under a model of springs, with 18 H atoms on chosen sorts of site. The learned potential PET-MAD relaxed the lowest, and r²SCAN chose among eight for a low energy, a clean gap, a small field in the channel and a usual density. The cell was aged until 47 anneals and pushes with PET-MAD proposed nothing that r²SCAN put 0.01 eV lower. r²SCAN then relaxed its atoms and its period. A real interface has many local structures, and this is only one.", "method": "XPS binding energies by ΔSCF in VASP 6.6.1, with plane waves to 420 eV and PAW potentials, in the screened hybrid HSE06, the meta-GGA r²SCAN and the GGA PBEsol, each self-consistent. A binding energy is the total energy with one core electron taken from one atom, less the ground state's, with the atoms held. The valence electrons relax about the hole. The hole is spherical and has no spin, and the other core electrons are frozen, so there are no multiplets, spin–orbit splittings, satellites or widths. The structures were relaxed beforehand in our DFT code's HSE06. The runs have the one k-point (¼, ¼, ¼). The electron leaves the cell, and the hole's periodic images are removed by this study's own solution of Komsa and Pasquarello's model, with the layers' calculated optical permittivities. That leaves a lone hole at its nearest interface, with the thick layer on each side going on for ever, and with any layer of under 8.5 Å between them as it is. No layer has free carriers. The defect has the lowest form that a search found near its site, from starts that were built by rule or proposed by learned potentials. It's named as it was built, and its bonds show what it became. Only a few of the added and near atoms have a hole. Most near ones were picked for a bond to an added atom or for the largest change of their potential in our DFT code, so they aren't typical. Each charge has the spin that a search for lower electronic states found in our DFT code, and keeps it with the hole. Of the charges that stayed at the defect, those given are up to three that HSE06 has lowest as the Fermi level crosses the gap of Si, with the one at its top, and the neutral one of a bare O vacancy. None under −4 was tried, and those over +4 only for some impurities and added protons. The defect's own images are removed by that model too, with static permittivities, and its cell is lined up with the clean stack at the far atoms. The PAW files are H, N and Si_GW. VASP's warning from BRMIX comes once, as a charged cell's run starts from neutral atoms' densities, and is harmless there. Where mixing didn't settle, a run went on by direct minimisation, and any error from FEXCP is that first try's.", "known_errors": "Against measurements, this study's HSE06 values (r²SCAN's at metals) were off on average by 0.32 eV (28.4%) in 55 shifts of atoms at interfaces or defects (with the right sign in 50 of the 51 of 0.3 eV or more), 0.33 eV (12.1%) in 16 shifts between layers (with the right sign in 16 of the 16 of 0.3 eV or more) and 0.42 eV (42% of a typical shift of 1 eV) in 38 lines counted from another element's or from a metal's Fermi level. Our marks are 25% with nine right signs in ten for each of the first two groups, and 0.5 eV for the third. By those, the first misses. Without GeO₂'s values, whose miss led us to change Ge's PAW file, the first group was 0.29 eV (26.6%) off, and the first misses. 49 more measured values have no calculated one. A measured peak's assignment to a bonding is itself often inferred, and some were measured on another shell, as Ga's and Ge's 3d. Of the shifts in the first two groups, Si's 36 were 0.20 eV (10.8%) off. As a test of the frozen core, HSE06's shifts between gas molecules were set against all-electron ΔSCF in PySCF: N 1s was, on average over 5 shifts, 0.07 eV (2%) off; Si 2p was, on average over 5 shifts, 0.26 eV (12%) too large. In r²SCAN, a cell of twice the area moved six shifts in three clean stacks by up to 0.04 eV (4% of a shift of 1 eV), and a 4 × 4 mesh of k-points by up to 0.01. A shift between two layers includes this model's interface dipole. Its error can only be judged from the band offsets, which have the functional's own error too. In our DFT code's HSE06 its barrier for holes from Si into amorphous Si₃N₄, as a mean over its interfaces, is 0.43 eV (23%) under the median of 5 laboratories' measurements. Over this study's defects the size checks average 0.02, 0.03 and 0.07 eV at charges 0, ±1 and ±2 (about 9, 3 and 6% of the initial-state changes), though far-reaching forms have none. At ±3 and ±4, where few have one, the correction for the defect's images averages 0.4 eV (25%). No higher charge has one, so those are the least sure. ", "notes": ["With the defect in charge 0, the H is no atom or hydride, but still a proton on an anion, and each electron beyond charge +1 lies on the stack's own atoms beside it.", "An unpaired electron splits the lines of the atoms that it lies on, and the values are of the mean."], "conventions": "A shift is positive where the binding energy is higher, and counts from a layer's mean line in the clean stack: N 1s from that of the amorphous Si₃N₄ and Si 2p from that of the Si. A mean line is that of the layer's regular inner atoms, with their mean initial state and the mean screening of up to three of them. A shift's initial-state part is that of the core's Kohn–Sham level in the ground state, and its final-state part is the rest, which comes from how the hole is screened. Each binding energy is calculated as a difference from the same line in a gas, and put on an absolute scale by the measured N 1s at 405.56 eV in NH₃ (as given in Huang, J. Chem. Theory Comput., 20, 7990, 2024) and Si 2p at 107.3 eV in SiH₄ (as given in Ozaki, arXiv:1607.05544, 2016). A shift uses no measured value. The valence edge of Si is its bulk's, at the layer's middle in the clean stack, in each functional's own bands, and a crystal's includes spin–orbit coupling. Its distance from this cell's last filled level is our DFT code's, with r²SCAN's for PBEsol. A measurement from the Fermi level is higher by that level's height over the edge. An IAO charge is an atom's charge in our DFT code's intrinsic atomic orbitals, in HSE06, without the hole. Atoms keep their numbers in the clean stack. A depth counts from the plane that divides two layers, which an interface's own atoms can lie on either side of. Both interfaces are Si(001) under Si₃N₄. Added atoms follow the last. A change is an atom's binding energy with the defect, less its own in the clean stack. Places in Å count from the defect's centre, with z across the layers. A size check is what a cell of twice the area, relaxed again, would add to a line's initial-state part, going by the potential at that atom in our DFT code's HSE06. The values don't include it.", "mean_lines_of_the_clean_stack": [{"line": "Si 2p", "layer": "Si", "inner_atoms": 81, "of_which_a_hole_counts_in_the_mean": 1, "shift_eV": "the zero", "Si 2p binding energy from the valence edge of Si, eV": {"HSE06": 99.15, "r²SCAN": 99.3, "PBEsol": 99.61}, "standard_deviation_of_their_initial_state_shifts_in_PBEsol_eV": 0.13, "slope_of_the_layer's_initial_state_shifts_along_z_in_PBEsol_eV_per_nm": 0.06, "part of the line that is screening by the other layers, in the continuum model, eV": 0.02}, {"line": "Si 2p", "layer": "amorphous Si₃N₄", "inner_atoms": 23, "of_which_a_hole_counts_in_the_mean": 3, "shift_eV": {"HSE06": 2.58, "r²SCAN": 2.67, "PBEsol": 2.37}, "Si 2p binding energy from the valence edge of Si, eV": {"HSE06": 101.73, "r²SCAN": 101.97, "PBEsol": 101.98}, "standard_deviation_of_their_initial_state_shifts_in_PBEsol_eV": 0.36, "slope_of_the_layer's_initial_state_shifts_along_z_in_PBEsol_eV_per_nm": -0.1, "part of the line that is screening by the other layers, in the continuum model, eV": -0.12}, {"line": "N 1s", "layer": "amorphous Si₃N₄", "inner_atoms": 18, "of_which_a_hole_counts_in_the_mean": 3, "shift_eV": "the zero", "N 1s binding energy from the valence edge of Si, eV": {"HSE06": 397.28, "r²SCAN": 397.53, "PBEsol": 397.8}, "standard_deviation_of_their_initial_state_shifts_in_PBEsol_eV": 0.38, "slope_of_the_layer's_initial_state_shifts_along_z_in_PBEsol_eV_per_nm": -0.1, "part of the line that is screening by the other layers, in the continuum model, eV": -0.11}], "the_same_atoms_in_the_clean_stack": [{"atom": "N246", "place": "0.2 Å into the amorphous Si₃N₄ from interface 2", "bonds_angstrom": {"Si173": 1.718, "Si167": 1.789, "Si1": 1.806}, "bond_angles_degrees": [103, 117, 132], "iao_charge": -1.1, "N 1s shift, eV": {"HSE06": -0.41, "r²SCAN": -0.43, "PBEsol": -0.42}, "parts_of_PBEsol's_shift_eV": {"initial_state": 0.0, "final_state": -0.42}}, {"atom": "Si173", "place": "1.0 Å into the amorphous Si₃N₄ from interface 2", "bonds_angstrom": {"N210": 1.69, "N131": 1.715, "N246": 1.718, "N249": 1.727}, "iao_charge": 1.47, "Si 2p shift, eV": {"HSE06": 1.98, "r²SCAN": 2.08, "PBEsol": 1.79}, "parts_of_PBEsol's_shift_eV": {"initial_state": 0.57, "final_state": 1.22}}], "with_the_defect": [{"charge": "+1", "net_spin_moment_mu_B": 0, "Fermi levels at which our DFT code's HSE06 has it lowest of the charges that stayed at the defect, in eV over the valence edge of Si where that layer comes nearest, in a gap of 1.13 eV": [0.0, 0.85], "place": "0.4 Å into the Si from interface 2", "new_bonds_angstrom": {"N246–H254": 1.03}, "atoms_with_a_hole": [{"atom": "N246", "which": "bonded to the added H", "place": "0.2 Å into the amorphous Si₃N₄ from interface 2", "bonds_angstrom": {"H254": 1.027, "Si173": 1.79, "Si167": 1.933, "Si1": 2.005}, "iao_charge": -0.9, "N 1s shift, eV": {"HSE06": 1.9, "r²SCAN": 1.85, "PBEsol": 1.65}, "parts_of_PBEsol's_shift_eV": {"initial_state": 2.02, "final_state": -0.37}, "change_eV": {"HSE06": 2.32, "r²SCAN": 2.28, "PBEsol": 2.07}, "parts_of_PBEsol's_change_eV": {"initial_state": 2.02, "final_state": 0.05}, "size_check_eV": 0.01}, {"atom": "Si173", "which": "2.3 Å from the defect's centre", "place": "1.0 Å into the amorphous Si₃N₄ from interface 2", "bonds_angstrom": {"N210": 1.676, "N249": 1.699, "N131": 1.7, "N246": 1.79}, "iao_charge": 1.49, "Si 2p shift, eV": {"HSE06": 2.8, "r²SCAN": 2.87, "PBEsol": 2.51}, "parts_of_PBEsol's_shift_eV": {"initial_state": 1.28, "final_state": 1.23}, "change_eV": {"HSE06": 0.82, "r²SCAN": 0.79, "PBEsol": 0.72}, "parts_of_PBEsol's_change_eV": {"initial_state": 0.71, "final_state": 0.01}, "size_check_eV": 0.02}], "near_atoms_angstrom": {"H254": [0.0, 0.0, 0.0], "N246": [0.77, 0.36, -0.57], "Si173": [0.17, 1.82, -1.42], "Si167": [1.12, -1.17, -1.71], "Si1": [1.89, 1.21, 0.86], "N205": [0.81, -2.45, -0.58], "H124": [-2.53, 0.44, -0.93], "N131": [-0.81, 2.63, -0.29], "Si13": [1.6, -0.55, 2.3], "Si18": [-2.27, -0.01, 1.82], "N210": [-0.83, 1.27, -2.64], "Si4": [1.89, -2.39, 0.81], "Si9": [-2.52, -1.94, 0.39], "Si7": [-2.32, 2.18, 0.58], "N237": [0.08, -1.33, -3.07], "Si21": [-0.48, -0.22, 3.38], "Si160": [-0.79, -3.28, -0.75]}, "PBEsol's initial-state changes of the near atoms' lines, with no hole, eV": {"N246 1s": 2.02, "Si173 2p": 0.71, "Si167 2p": 0.64, "Si1 2p": 0.66, "N205 1s": 0.51, "N131 1s": 0.5, "Si13 2p": 0.4, "Si18 2p": 0.3, "N210 1s": 0.45, "Si4 2p": 0.37, "Si9 2p": 0.29, "Si7 2p": 0.32, "N237 1s": 0.46, "Si21 2p": 0.3, "Si160 2p": 0.32}}, {"charge": "0", "net_spin_moment_mu_B": 1, "hirshfeld_spins_in_dft's_HSE06": {"Si1": 0.44}, "Fermi levels at which our DFT code's HSE06 has it lowest of the charges that stayed at the defect, in eV over the valence edge of Si where that layer comes nearest, in a gap of 1.13 eV": [0.85, 1.13], "place": "0.3 Å into the Si from interface 2", "new_bonds_angstrom": {"N246–H254": 1.01}, "broken_bonds_angstrom": {"Si1–N246": 2.82}, "atoms_with_a_hole": [{"atom": "N246", "which": "bonded to the added H", "place": "0.4 Å into the amorphous Si₃N₄ from interface 2", "bonds_angstrom": {"H254": 1.014, "Si173": 1.719, "Si167": 1.725}, "bond_angles_degrees": [110, 111, 126], "iao_charge": -1.03, "N 1s shift, eV": {"HSE06": -0.21, "r²SCAN": -0.2, "PBEsol": -0.21}, "parts_of_PBEsol's_shift_eV": {"initial_state": -0.06, "final_state": -0.15}, "change_eV": {"HSE06": 0.2, "r²SCAN": 0.23, "PBEsol": 0.21}, "parts_of_PBEsol's_change_eV": {"initial_state": -0.05, "final_state": 0.26}, "size_check_eV": 0.02}, {"atom": "Si173", "which": "2.3 Å from the defect's centre", "place": "1.0 Å into the amorphous Si₃N₄ from interface 2", "bonds_angstrom": {"N210": 1.715, "N131": 1.716, "N249": 1.718, "N246": 1.719}, "iao_charge": 1.47, "Si 2p shift, eV": {"HSE06": 1.99, "r²SCAN": 2.09, "PBEsol": 1.82}, "parts_of_PBEsol's_shift_eV": {"initial_state": 0.63, "final_state": 1.19}, "change_eV": {"HSE06": 0.02, "r²SCAN": 0.01, "PBEsol": 0.03}, "parts_of_PBEsol's_change_eV": {"initial_state": 0.07, "final_state": -0.04}, "size_check_eV": -0.01}], "near_atoms_angstrom": {"H254": [0.0, 0.0, 0.0], "N246": [0.62, 0.31, -0.74], "Si167": [1.07, -1.03, -1.73], "Si173": [0.19, 1.88, -1.29], "N205": [0.85, -2.33, -0.57], "Si13": [1.57, -0.1, 2.26], "H124": [-2.54, 0.71, -0.86], "N131": [-0.8, 2.74, -0.19], "Si4": [1.87, -2.02, 0.84], "Si1": [1.94, 1.91, 1.17], "Si18": [-2.29, 0.24, 1.9], "Si9": [-2.5, -1.68, 0.45], "N210": [-0.85, 1.51, -2.61], "Si160": [-0.77, -3.06, -0.7], "N237": [0.06, -1.15, -3.12], "Si7": [-2.32, 2.4, 0.66], "Si21": [-0.47, 0.1, 3.44]}, "PBEsol's initial-state changes of the near atoms' lines, with no hole, eV": {"N246 1s": -0.05, "Si167 2p": -0.4, "Si173 2p": 0.07, "N205 1s": 0.08, "Si13 2p": 0.19, "N131 1s": 0.04, "Si4 2p": 0.15, "Si1 2p": -0.61, "Si18 2p": 0.0, "Si9 2p": 0.08, "N210 1s": -0.07, "Si160 2p": 0.01, "N237 1s": -0.15, "Si7 2p": 0.0, "Si21 2p": 0.03}}], "agreement_of_the_functionals_on_the_changes": {"margin": 0.1, "all methods": {"on_each_atom's_sign": {"agree": 3, "disagree": 0, "too_close_to_tell": 1}, "on_each_pair's_order": {"agree": 6, "disagree": 0}}, "r²SCAN against HSE06": {"on_each_atom's_sign": {"agree": 3, "disagree": 0, "too_close_to_tell": 1}, "on_each_pair's_order": {"agree": 6, "disagree": 0}, "mean_difference": -0.0125, "mean_absolute_difference_as_percent_of_the_mean_size": 3.3, "mean_absolute_difference_in_changes_between_atoms_as_percent_of_their_mean_size": 3.1}, "PBEsol against HSE06": {"on_each_atom's_sign": {"agree": 3, "disagree": 0, "too_close_to_tell": 1}, "on_each_pair's_order": {"agree": 6, "disagree": 0}, "mean_difference": -0.0825, "mean_absolute_difference_as_percent_of_the_mean_size": 11.0, "mean_absolute_difference_in_changes_between_atoms_as_percent_of_their_mean_size": 11.8}}, "median minutes for one hole on 32 CPUs, with each functional starting from the last one's orbitals": {"PBEsol": 2.9, "r²SCAN": 3.9, "HSE06": 14.4}, "run_times": ["single points of the ground state in VASP, in PBEsol, then r²SCAN, then HSE06, 3 runs (253 to 254 atoms): 1,271 to 3,283 s each on 32 vCPUs (AMD EPYC, Intel Xeon).", "single points with a core hole in VASP, in PBEsol, then r²SCAN, then HSE06, 13 runs (253 to 254 atoms): 957 to 3,544 s each on 32 vCPUs (AMD EPYC, Intel Xeon)."]}